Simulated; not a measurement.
{"formula": "Ti6IrGa5", "space_group": "Immm", "property": "Mössbauer parameters", "of": {"nucleus": "193Ir"}, "method": {"name": "r²SCAN", "program": "dft", "known_error": "These runs use the DFT code's usual PAW data, as the ground state did."}, "notes": ["The hyperfine field rests on the calculated magnetic order, leaves out its orbital and dipolar parts, which can be as large, and isn't given as a value. It has hardly been tested at this nucleus, and may be several times off.", "Spin–orbit coupling is left out, which can move the gradients at and beside Ir. In our tests it moved some heavy elements' by next to nothing, and Bi's in Bi₂Se₃ by over half.", "The gradients are those of the magnetic state, whose order, uneven filling of the orbitals or slight distortion can give a site a gradient or an asymmetry that the structure's symmetry forbids."], "caution": "The crystal's structure or ground state is in some doubt; see the notes after the results.", "values": {"sites": {"Ir": {"isomer_shift_mm_per_s": 1.27, "quadrupole_splitting_mm_per_s": -3.71, "Vzz_1e21_V_per_m2": -23.9, "asymmetry": 0.24, "Vzz_axis": "along b", "contact_hyperfine_field_T": null}}}, "structure": {"cell": {"a": 3.934, "b": 7.85, "c": 11.885}, "sites": [["Ti", "4g", 0, 0.2436, 0], ["Ti", "8l", 0, 0.2537, 0.3333], ["Ir", "2b", 0, 0.5, 0.5], ["Ga", "2c", 0.5, 0.5, 0], ["Ga", "4i", 0, 0, 0.1635], ["Ga", "4j", 0.5, 0, 0.3377]], "relaxed_in": "r²SCAN", "starting_structure": "a calculated one from the Alexandria database"}, "ground_state": {"method": "r²SCAN", "program": "dft", "energy_above_hull_meV_per_atom": 15, "magnetic_order": "antiferromagnetic", "kind_of_order_is_decided_in_this_method": false}, "notes_on_the_results": {"notes": ["The parameters are for atoms at rest. Velocities are for the γ ray of 73 keV. The splitting has the sign of eQVzz, for the ground level's tabulated quadrupole moment Q of +751 mb (Stone, IAEA, INDC(NDS)-0833, 2021).", "At Ir the calculation gives a contact hyperfine field of size 3.7 T.", "By Löwdin's projections in the DFT code, Ir's d orbitals hold 7.93 electrons, and dxy + dx²−y² − (dxz + dyz)/2 − dz² is −0.06, with z along the axis of Vzz. These counts move charge from anions to cations, so they compare only between sites with like neighbours, and to about 0.03 electron. A positive imbalance makes Vzz more positive, but uneven p orbitals, which aren't counted, often outweigh it.", "The isomer shift is against Ir metal, from the density at the nucleus by a straight line that is fitted to the measured shifts of 7 sites. So few sites make the known error itself unsure, and five of them are complex ions, which we calculated in salts of our own choice.", "The remaining notes are on the crystal's structure and ground state.", "The magnetic order is undecided, since the lowest states are too close to rank with confidence. Only some starts reach its moments, and DFT often gives such a metal moments that the real one lacks, so this one's may not be real."]}, "run_times": {"this_property": ["r²SCAN single point with electric field gradients (24 atoms, 576 k-points, spin-polarised): 3.9 min on 16 vCPUs (Intel Xeon).", "r²SCAN single point with electric field gradients on a coarser k-mesh as a check (24 atoms, 294 k-points, spin-polarised): 92 s on 16 vCPUs (Intel Xeon).", "r²SCAN single point (24 atoms, 320 k-points, spin-polarised): 2.8 min on 16 vCPUs (AMD EPYC).", "Together these used 2.2 vCPU-hours."]}}